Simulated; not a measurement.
{"formula": "Ca2Pd2Ga", "space_group": "C2/c", "property": "Seebeck coefficient against doping and temperature", "of": {"carriers": "holes"}, "method": {"name": "Boltzmann equation at a constant relaxation time, on r²SCAN's bands with spin–orbit coupling", "program": "The DFT code and BoltzTraP2 26.3.1", "known_error": "In our tests on six undoped semimetals at 300 K, it had the wrong sign in four, and missed the measured coefficients by 9 to 177 μV/K. In later tests with the DFT code on ScAs and WSi₂, whose bands overlap by over 1 eV, it had the right signs, and missed their small coefficients by up to 7 μV/K. Our only test on a doped crystal whose bands overlap by over 0.1 eV in r²SCAN was Cu₃SbSe₄, which is really a semiconductor, and there it missed measured coefficients by up to 340 μV/K."}, "notes": ["Each mass is that of one parabolic band with as many holes and the same conductivity or Seebeck coefficient. Those are of the holes alone, and count the undoped crystal's own among them.", "The values without an axis are for grains of all orientations side by side. In so low a symmetry the axes are the conductivity's principal ones, which are found anew at each doping and temperature.", "While one sign of carrier conducts, the coefficient depends on how the relaxation time changes with energy, and not on its length. The second set of values has scattering in proportion to the density of states, which in doped crystals missed measurements by more, nearly always falling short, and sometimes had the wrong sign. Among undoped semimetals it had the measured sign in CoSi, NbP, NbAs, TaAs and ScAs, but on r²SCAN's bands not in Fe₂VAl.", "Doping only moves the Fermi level in the static crystal's bands, which is crude at 10²¹ per cm³. Phonon drag and polarons are left out, and whether the crystal can be so doped or so heated isn't calculated."], "caution": "Some of these results are doubtful; see the notes after them.", "structure": {"cell": {"a": 9.877, "b": 5.682, "c": 7.802, "beta": 103.09}, "sites": [["Ca", "8f", 0.1499, 0.1359, 0.1497], ["Pd", "8f", 0.1278, 0.3679, 0.5026], ["Ga", "4e", 0, 0.6337, 0.25]], "relaxed_in": "r²SCAN", "starting_structure": "a calculated one from the Materials Project"}, "values": {"seebeck_coefficient_microvolt_per_K": null}, "ground_state": {"method": "r²SCAN", "program": "dft", "energy_above_hull_meV_per_atom": 0, "magnetic_order": "none"}, "notes_on_the_results": {"notes": ["The interpolation misses further points by about 16 meV, which is more than our check allows. So the figures are only a guide, and aren't counted as this crystal's values.", "The undoped crystal's own electrons and holes change the coefficient by 10 μV/K or more up to 10²¹ per cm³ at 300 K, up to 10²¹ at 600 K and up to 10²¹ at 900 K, and the second set's often at heavier doping and lower temperature too. Those values hang on the overlap, and on giving electrons and holes the same relaxation time.", "The bands have an overlap of 0.86 eV, against an overlap of 0.82 eV without spin–orbit coupling. A narrow gap or an overlap can change much with the method, and these results with it.", "Within 0.3 eV of their top, the valence bands have maxima at a point near k = (0.02, 0, 0.23) (2 valleys), at the zone-boundary point k = (0, 0, 0.5) (one valley, 0.16 eV lower), at a point near k = (0.57, 0, 0.4) (2 valleys, 0.26 eV lower), at the zone-boundary point k = (1, 0, −0.5) (one valley, 0.30 eV lower) and further off at other points. Here k is in the reciprocal axes of the conventional cell. Valleys with a barrier of under 15 meV between them count as one.", "BoltzTraP2 interpolated the bands from 641 k-points that symmetry leaves distinct, and misses further points in and around the overlap by about 16 meV.", "If the real crystal has a gap, even HSE06 may leave it too narrow or closed, since the structure was relaxed without one, which can move the bonds that set it.", "The undoped values hang on the overlap, and the coefficient above all on the assumption that electrons and holes have the same relaxation time. At 300, 600 and 900 K the two sets disagree even in its sign, so the bands alone don't settle it.", "The highest power factor is sought among the dopings of 10¹⁷ to 10²¹ per cm³ that give the coefficient the carriers' own sign, and leave the Fermi level within 0.5 eV of the overlap. At 300, 600 and 900 K it is still rising at one of those limits. At 300, 600 and 900 K its coefficient is under 100 μV/K in size, so the carriers' own conduction of heat would leave a poor thermoelectric."]}, "run_times": {"this_property": ["r²SCAN+SOC single point with band energies, 6 runs (10 atoms, 240 k-points): from 35 s (bands at 48 k-points) to 70 s (bands at 148 k-points) on 16 vCPUs (AMD EPYC), summing to 5.6 min.", "BoltzTraP2, band interpolation and Boltzmann transport (10 atoms, 11 bands, 641 irreducible k-points): 45 s on 4 vCPUs (AMD EPYC).", "BoltzTraP2, band interpolation and search for valleys (10 atoms, 11 bands, 641 irreducible k-points): 31 s on 4 vCPUs (AMD EPYC).", "Together these used 94 vCPU-minutes."]}}